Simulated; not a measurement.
{"formula": "KPu2Cl6", "space_group": "P-31m", "property": "electric field gradients and quadrupole couplings", "method": {"name": "r²SCAN+U (U = 1 eV on Pu)", "program": "dft", "known_error": "In our tests on 74 crystals, none a known magnet or with a U, 83 quadrupole couplings lay typically 10% from the measured ones, but small ones can be far off, and in four salts with nearly degenerate d orbitals Fe's Mössbauer splittings were mostly 1.6 to 3 times too large."}, "notes": ["The gradients are for atoms at rest. Vzz is the tensor's principal value of largest size. A coupling is the size of eQVzz/h, for the isotope's tabulated quadrupole moment Q (Stone, IAEA, INDC(NDS)-0833, 2021).", "Spin–orbit coupling is left out, which can move the gradients at and beside Pu. In our tests it moved some heavy elements' by next to nothing, and Bi's in Bi₂Se₃ by over half.", "The remaining notes are on the crystal's structure and ground state.", "In our tests, r²SCAN+U put plutonium's dihalides, Pu₂Cl₅ and Pu₂Br₅ 40 to 110 meV per atom below mixtures of the metal and the trihalide. That is doubtful, since a study of the phase diagram of Pu and PuCl₃ found no lower chloride (Los Alamos report LADC-5728).", "The ground state's two gaps alone don't show whether spin–orbit coupling has inverted the bands.", "r²SCAN+U can choose the wrong magnetic order, or give one to a crystal that really has none."], "caution": "Some of these results are doubtful; see the notes after them.", "structure": {"cell": {"a": 7.356, "c": 6.511}, "sites": [["K", "1a", 0, 0, 0], ["Pu", "2d", "1/3", "2/3", 0.5], ["Cl", "6k", 0.3618, 0, 0.2656]], "relaxed_in": "r²SCAN+U (U = 1 eV on Pu)", "starting_structure": "a calculated one from the Alexandria database"}, "values": {"sites": {"K": {"Vzz_1e21_V_per_m2": 0.25, "asymmetry": 0.05, "isotope": "39K", "quadrupole_coupling_size_MHz": 0.366, "highest_NQR_line_MHz": 0.183}, "Pu": {"Vzz_1e21_V_per_m2": null}, "Cl": {"Vzz_1e21_V_per_m2": -3.57, "asymmetry": 0.2, "isotope": "35Cl", "quadrupole_coupling_size_MHz": 7.05, "highest_NQR_line_MHz": 3.55}}}, "ground_state": {"method": "r²SCAN+U", "program": "dft", "energy_above_hull_meV_per_atom": 24, "magnetic_order": "ferromagnetic", "kind_of_order_is_decided_in_this_method": false}, "notes_on_the_results": {"notes": ["In 10²¹ V/m², Vzz comes out as −14.2 (asymmetry 0.81) at Pu. That isn't given as a value, since the f shell may be partly filled, and this calculation can't be relied on for which of its orbitals are filled.", "By Löwdin's projections, Cl's p orbital along the axis of Vzz holds 1.86 electrons, and the two across it 1.80 each on average. These counts move charge from anions to cations, so they compare only between sites with like neighbours, and to about 0.03 electron. In our tests an imbalance of under 0.2 electron followed the gradient poorly.", "The gradients are those of the magnetic state, whose order, uneven filling of the orbitals or slight distortion can give a site a gradient or an asymmetry that the structure's symmetry forbids. Where it makes a site's atoms differ, the largest is given. Vzz runs from −3.57 to −3.16 at Cl and from −14.2 to +12.8 at Pu. An NQR line leaves out the hyperfine field of that order, which would split it.", "Where the asymmetry is near 1, Vzz's sign and axis say little.", "The remaining notes are on the crystal's structure and ground state.", "The lowest calculated mixture of competing phases rests on the fitted energy of Pu, with which that metal's compounds can be off by 1 eV for each of its atoms. Alloys and other metal-rich compounds of Pu are left out in r²SCAN+U, and one of them might lower the mixture.", "The ground state's moments on plutonium are the spins alone, without the orbital moments that spin–orbit coupling brings. The real moments on plutonium, and their order, may be quite different, or they may vanish.", "The magnetic order is undecided, since the lowest states are too close to rank with confidence.", "An order of the f orbitals strains the crystal by up to 1.4% and shifts atoms by up to 0.09 Å, which is averaged out in the structure that is given.", "The electrons with a U may settle in several states, and this is the lowest that a search found in this cell. An order of f orbitals can distort a crystal far more here than it really does."]}, "run_times": {"this_property": ["r²SCAN+U single point with electric field gradients (9 atoms, 120 k-points, spin-polarised): 71 s on 16 vCPUs (Intel Xeon).", "r²SCAN+U single point (9 atoms, 120 k-points, spin-polarised): 59 s on 16 vCPUs (Intel Xeon).", "Together these used 35 vCPU-minutes."]}}